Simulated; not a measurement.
{"title": "Infrared bands before and after a step. Dissociative adsorption, on bare α-Al₂O₃(0001): HfCl₄ dissociates at its bond to Cl", "sort": "dissociative adsorption", "process": "Steps of this sort occur in chemical vapour and atomic layer deposition. These molecules and this surface are one of many combinations that were calculated for comparison, and need not be a working process.", "equation": "HfCl₄ → HfCl₃* + Cl*", "notation": "A star marks what is bound to the surface.", "surface": "bare α-Al₂O₃(0001)", "molecules": ["HfCl₄, hafnium tetrachloride"], "series": [{"series": "on several surfaces: HfCl₄ dissociates at its bond to Cl", "what_changes": "the surface", "here": "bare α-Al₂O₃(0001)"}, {"series": "on bare α-Al₂O₃(0001): MCl₄ dissociates at its bond to Cl", "what_changes": "the central atom M", "here": "Hf"}, {"series": "on bare α-Al₂O₃(0001): HfL₄ dissociates at its bond to L", "what_changes": "the ligand L", "here": "Cl"}, {"series": "on bare α-Al₂O₃(0001): HfCl₄ loses one Cl after another, the first as it arrives from the gas", "what_changes": "the number of ligands already lost", "here": 0}], "method": {"structures": "The slab was cut from the bulk crystal, with 4 Al–O₃–Al layers, of which the lowest is held. Its back is bare and relaxed. The cell has r²SCAN+rVV10's own lattice constants. A learned potential (or in a few steps a rule) proposed the step's product, and r²SCAN+rVV10 in our DFT code relaxed it and the surface before the step. Lower forms may exist. The periodic cell is 12.58 by 12.58 Å at 120°, with about 10 Å of vacuum along z. For this record each method relaxed all but the 35 held atoms again, in that same cell, by our quasi-Newton optimiser on VASP's forces, to 0.015 eV/Å unless a doubt says otherwise.", "dft": "Plane-wave PAW DFT in VASP 6.6.1, with a cutoff of 520 eV, the Γ point alone, Gaussian smearing of 0.01 eV, a dipole correction, and no spin unless a note says so. A value is r²SCAN+rVV10's unless it names another method.", "vibrations": "Each method's force constants are from central differences of its forces, at ±0.03 Å, or ±0.015 Å for an H on C, N, O, F or another H. Only the atoms whose positions are listed move: the added and the reacting groups, some other groups whose bond to H the step stretches, shortens or turns, and some of the atoms that hold them. The others are held in place, and atoms that a translation of the slab relates share their constants.", "bands": "A band gathers nearby modes with one assignment, and gives their summed intensity and their mean wavenumber, weighted by the intensities of r²SCAN+rVV10's modes. Another method's modes, and those with every moving H replaced by D, are matched by overlap, and left out where that is poor. Modes under 300 cm⁻¹ aren't given, nor the slab's own, nor most that are dark because like groups move out of phase. A band's coupling is the kinetic energy that the held neighbours would have as free masses, as a share of its own. It's stated from 4%, where the band is less sure, and the band is left out from 8%, or from 30% for a ligand's own motion. Some that are given still lie among the slab's own phonons, and would mix with them.", "assignments": "Our code makes the assignments, by each bond's share of the potential energy and the bends' kinetic energies. Shares are rough for bends, and for bonds in a ring or a bridge, so a name with a share under half is unsure too. “On” lists a group's bonded neighbours, and a dash says nothing of a bond's order. Symmetric and antisymmetric compare a bridge's bonds to like atoms, and otherwise the like bonds of the atom that is named first. A skeletal bend changes the directions of the named atom's bonds to heavy atoms. Its share is scaled down above 1100 cm⁻¹, where such motion is mostly recoil. A force constant is the Cartesian one between the bond's two atoms, along the bond, and not a valence one.", "intensities": "An intensity is the usual double-harmonic one, per mole of cells, for only the named directions of the field. The normal one is from the slope of the whole cell's dipole, so it includes the slab's screening, and is that for a field in the vacuum. The in-plane one sums both directions, from PBEsol's Born charges by perturbation theory, with no dipole correction. These are rough on so few k-points, and what their sum misses zero by is taken off the slab's own heavy atoms. "}, "known_errors": ["Against 27 measured bands of groups on oxides and nitrides, mostly as powders or films, r²SCAN+rVV10's wavenumbers (with anharmonicity for stretches of H, and otherwise harmonic) are a median 1.5% off, or 27 cm⁻¹, with 11 too high. 25 are within 6%, and the worst is 9% off. Of 24 differences of 20 cm⁻¹ or more between like bands, 19 have the right sign, and their median error is 60%. 2 more measured bands couldn't be matched with a calculated one. 1 hadn't finished, and couldn't turn the verdict. That missed our marks, which were a median of 2.5%, nine in ten within 6%, four signs in five, and differences to 50%.", "Intensities weren't checked on surfaces. In 21 measured bands of 8 small gases, r²SCAN+rVV10's are a median 18% off, and lie between 0.7 and 1.6 times the measured ones, which are themselves unsure by 10 to 20%.", "On 10 structures, letting one more shell of atoms move moved the bands above 1200 cm⁻¹ by a median of under 0.1% (at most 0.9%), and moved or split the lower ones by a median 0.7% (at most 7.4%). The former's intensities of over 10 km/mol changed by a median of under 1% (at most 87%).", "On 10 structures, a cutoff of 800 eV with finer grids (or on a metal a finer k-mesh and semicore shells) moved the bands above 1200 cm⁻¹ by a median 0.4% (at most 0.9%), and moved or split the lower ones by a median 0.2% (at most 2.1%). The former's intensities of over 10 km/mol changed by a median 3% (at most 25%).", "Wavenumbers are unscaled, and are for this one structure at rest, with its periodic images moving in phase. Overtones, Fermi resonances, line widths, temperature, other conformers and sites, and coupling to groups that are held are all left out."], "after_the_step": {"moving_atoms": "Al₇HfO₃Cl₄", "modes_given": "4 of 45", "bands": [{"assignment": "antisymmetric Al–O stretch of O on three Al and Hf", "at": "O115", "share_percent": 49, "mixed_with": "symmetric Hf–O stretch of O on three Al and Hf (23%); Al–O stretch of O on three Al and Hf (18%)", "modes": 1, "harmonic_per_cm": {"r²SCAN+rVV10": 799, "rev-vdW-DF2": 777, "PBEsol": 778}, "normal_intensity_km_per_mol": {"r²SCAN+rVV10": 40, "rev-vdW-DF2": 35, "PBEsol": 39}, "in_plane_intensity_km_per_mol": {"PBEsol": 100}, "bond_Å": {"r²SCAN+rVV10": 1.805, "rev-vdW-DF2": 1.815, "PBEsol": 1.81}, "force_constant_eV_per_Å2": 10.9}, {"assignment": "Al–O stretch of O on three Al and Hf", "at": "O129", "share_percent": 32, "mixed_with": "antisymmetric Al–O stretch of O on three Al and Hf (30%); Hf–O stretch of O on three Al and Hf (23%)", "modes": 1, "harmonic_per_cm": {"r²SCAN+rVV10": 760, "rev-vdW-DF2": 740, "PBEsol": 743}, "normal_intensity_km_per_mol": {"r²SCAN+rVV10": 75, "rev-vdW-DF2": 66, "PBEsol": 65}, "in_plane_intensity_km_per_mol": {"PBEsol": 230}, "bond_Å": {"r²SCAN+rVV10": 1.853, "rev-vdW-DF2": 1.862, "PBEsol": 1.855}, "force_constant_eV_per_Å2": 5.9}, {"assignment": "Al–O stretch of O on two Al and Hf", "at": "O125", "share_percent": 67, "coupling_percent": 6, "modes": 1, "harmonic_per_cm": {"r²SCAN+rVV10": 738, "rev-vdW-DF2": 720, "PBEsol": 722}, "normal_intensity_km_per_mol": {"r²SCAN+rVV10": 60, "rev-vdW-DF2": 57, "PBEsol": 50}, "in_plane_intensity_km_per_mol": {"PBEsol": 690}, "bond_Å": {"r²SCAN+rVV10": 1.783, "rev-vdW-DF2": 1.792, "PBEsol": 1.788}, "force_constant_eV_per_Å2": 12.8}, {"assignment": "Hf–Cl stretch of Cl on Hf", "at": "Cl143", "share_percent": 76, "coupling_percent": 11, "modes": 1, "harmonic_per_cm": {"r²SCAN+rVV10": 379, "rev-vdW-DF2": 369, "PBEsol": 375}, "normal_intensity_km_per_mol": {"r²SCAN+rVV10": 16, "rev-vdW-DF2": 9.5, "PBEsol": 14}, "in_plane_intensity_km_per_mol": {"PBEsol": 80}, "bond_Å": {"r²SCAN+rVV10": 2.319, "rev-vdW-DF2": 2.327, "PBEsol": 2.313}, "force_constant_eV_per_Å2": 14.4}], "strongest_left_out_for_their_coupling": ["Al–O stretch of O on three Al and Hf", "Al–O stretch of O on two Al and Hf", "Al–Cl stretch of Cl on Al", "skeletal bend at Al on six O", "Hf–Cl stretch of Cl on Hf", "antisymmetric Al–O stretch of O on three Al and Hf"], "agreement": "rev-vdW-DF2's wavenumbers lie a mean 2.6% below r²SCAN+rVV10's, and it agrees on the order of 3 of 3 pairs of bands 20 to 200 cm⁻¹ apart. PBEsol's wavenumbers lie a mean 2.0% below r²SCAN+rVV10's, and it agrees on the order of 3 of 3 pairs of bands 20 to 200 cm⁻¹ apart.", "positions_Å": "Al101 0.81 9.80 10.02; Al110 2.68 7.71 10.50; Al111 1.77 12.51 10.51; O115 0.59 11.34 11.33; O125 3.02 11.74 11.64; O129 2.32 9.31 11.38; Al135 0.05 7.34 11.92; Al136 -0.98 11.96 11.90; Al138 3.68 10.35 10.72; Al139 2.69 15.03 12.04; Hf141 1.69 10.50 12.88; Cl142 2.68 14.96 14.16; Cl143 3.11 10.79 14.69; Cl144 -0.34 11.63 14.02; Cl145 0.75 8.22 13.92"}, "notes": ["No bands were calculated before the step, where the reacting site has only bare atoms."], "run_times": ["r²SCAN+rVV10 relaxation in VASP, after a rough warm-up in PBEsol (145 atoms): 1,448 s on 32 vCPUs (AMD EPYC).", "r²SCAN+rVV10 force constants and dipole derivatives by finite differences in VASP, after a rough warm-up in PBEsol, 4 runs (145 atoms): 4,133 to 6,505 s each on 32 vCPUs (AMD EPYC).", "rev-vdW-DF2 relaxation in VASP, after a rough warm-up in PBEsol (145 atoms): 2,136 s on 16 vCPUs (AMD EPYC).", "rev-vdW-DF2 force constants and dipole derivatives by finite differences in VASP, after a rough warm-up in PBEsol, 2 runs (145 atoms): 7,744 to 9,348 s each on 16 vCPUs (AMD EPYC).", "PBEsol relaxation in VASP, after a rough warm-up in PBEsol (145 atoms): 1,524 s on 16 vCPUs (AMD EPYC).", "PBEsol force constants and dipole derivatives by finite differences in VASP, after a rough warm-up in PBEsol, 2 runs (145 atoms): 5,128 to 15,229 s each on 16 vCPUs (AMD EPYC, Intel Xeon).", "PBEsol Born charges by perturbation theory in VASP, after a rough warm-up in PBEsol (145 atoms): 6,889 s on 16 vCPUs (AMD EPYC)."]}